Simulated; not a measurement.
{"formula": "Nd3InS6", "space_group": "Pnnm", "property": "large polarons", "method": {"name": "r²SCAN, by Fröhlich's model and Feynman's solution of it, from the band masses, the Born charges and the vibrations at Γ", "program": "our DFT code", "known_error": "In our tests on six simple semiconductors and halides, the electrons' coupling lay within 20% of the value that follows from measurements in five (listed by Devreese, arXiv:cond-mat/0004497) and was half of it in CuCl (whose measured phonon we took from memory), and holes, edges of d or f bands and compounds of Pb, Bi or Po weren't tested; none of those tests used our PAW files with 4f in the core."}, "notes": ["Spin–orbit coupling is left out. Where an edge is made of the levels of In, other than s levels, it can change that carrier's mass severalfold, and the other values change with the mass.", "With 4f held in the core, the band edges are those of the other electrons, and the real crystal may have a 4f level between them.", "Masses are in electron masses, at the polar phonons' energy from each band edge, and α is the Fröhlich coupling. The model leaves out short-range forces, which can trap a carrier whatever its α.", "The remaining notes are on the crystal's structure and ground state.", "Nd is calculated as trivalent, with its 4f electrons held in the core, so their moment and levels are left out. Its PAW file is pslibrary's, regenerated with an added f projector that was set by agreement with VASP.", "The gap in r²SCAN is typically 20 to 30% too narrow, by our tests."], "caution": "Some of these results are doubtful; see the notes after them.", "structure": {"cell": {"a": 13.866, "b": 16.783, "c": 3.971}, "sites": [["Nd", "4g", 0.2476, 0.1055, 0], ["Nd", "4g", 0.3116, 0.8539, 0], ["Nd", "4g", 0.4591, 0.2777, 0], ["In", "2a", 0, 0, 0], ["In", "2c", 0, 0.5, 0], ["S", "4g", 0.1107, 0.2522, 0], ["S", "4g", 0.1125, 0.8869, 0], ["S", "4g", 0.182, 0.7138, 0], ["S", "4g", 0.1878, 0.4806, 0], ["S", "4g", 0.4065, 0.5823, 0], ["S", "4g", 0.4791, 0.1025, 0]], "relaxed_in": "r²SCAN", "starting_structure": "a calculated one from the Materials Project"}, "values": {"electron_frohlich_coupling": 1.59, "electron_polaron_binding_meV": 46, "electron_polaron_mass_m_e": 0.77, "hole_frohlich_coupling": null, "hole_polaron_binding_meV": null, "hole_polaron_mass_m_e": null, "mean_longitudinal_polar_phonon_meV": 28}, "ground_state": {"method": "r²SCAN", "program": "our DFT code", "energy_above_hull_meV_per_atom": 0, "magnetic_order_without_4f_moments": "none"}, "notes_on_the_results": {"notes": ["ε∞ is 7.40 and ε₀ is 23.1, and 1/ε∞ − 1/ε₀, as a mean over directions, is 0.0907. The longitudinal polar modes that screen most lie between 8 and 39 meV. One mean stands for them only roughly.", "Electrons, at Γ: the conductivity mass is 0.54, and α uses ⟨√m⟩² = 0.59. Summed over the polar modes, α is 1.59, and with a mean phonon of 28 meV the length √(ħ/2mω) is 15.0 Å. The polaron is bound by 46.0 meV, and its mass is 0.77. With the band's anisotropy, the coupling adds to the polaron's mass, to first order, as α = 1.86 would in a round band. By direction and band, the masses run from about 0.32 to 1.4 or more, so one mass stands for them only roughly.", "Holes, at Γ: the conductivity mass is 1.5, and α uses ⟨√m⟩² = 1.9, over 3 bands. Summed over the polar modes, α is 2.96, and with a mean phonon of 28 meV the length √(ħ/2mω) is 8.6 Å. The polaron is bound by 85.2 meV, and its mass is 3.1. With the band's anisotropy, the coupling adds to the polaron's mass, to first order, as α = 3.52 would in a round band. The bands' mixing, which is left out, would make the polaron heavier. By direction and band, the masses run from about 0.25 to 15 or more, so one mass stands for them only roughly. The conductivity mass and the polaron's mass are unsure, since they depend on how the band is interpolated and averaged between the calculated directions. The band is no ellipsoid, and by a rough estimate its warping could change the polaron's mass by over a fifth. None of these numbers for the holes counts as a value, since in some directions their band turns back short of the energy at which its mass is fitted, so that the fitted masses jump from one direction to the next, and since in r²SCAN another valley, or a flat stretch of the band, lies within 0.05 eV of their edge, and the model leaves that out.", "Each band within 0.12 eV of an edge is calculated out to 0.4 Å⁻¹ from it, and interpolated smoothly between the calculated directions. The conductivity mass is from the carriers' mean squared speed in those bands, by Boltzmann's weights. Their kT is set to two fifths of the phonons' energy, so that a parabolic band's current would be carried at that energy.", "For the coupling and the range of masses, a band is taken as a parabola in each direction, which understates α and the polaron's mass where it flattens further out. Where it doesn't reach the phonons' energy, the parabola is fitted where it comes nearest to that, and is rough. In the coupling, a split-off band counts by its Boltzmann factor at 300 K, or is left out if it's over 0.04 eV away and flat in some direction. A polaron's mass is the conductivity mass times the factor that Feynman's whole solution gives for the ellipsoid that best fits its band.", "With so narrow a calculated gap, ε∞ and a light band's mass can be far off, and the polarons' values with them.", "The remaining notes are on the crystal's structure and ground state.", "The crystal's relaxation moved far from the starting structure.", "The crystal's relaxation began in space group P2_12_12 with 40 atoms in the primitive cell, and ended within 0.03 Å of the higher symmetry of space group Pnnm."]}, "run_times": {"this_property": ["Our DFT code, r²SCAN DFPT Γ-point phonons, permittivity and Born charges with their ground state (40 atoms, 28 k-points, 224-point k-mesh for the field's response in a reduced basis): 2.8 h on 16 vCPUs (AMD EPYC).", "Our DFT code, r²SCAN single point with band energies, 2 runs (40 atoms, 12 k-points): 48 s (bands at 14 k-points) and 3.0 min (bands at 56 k-points) on 16 vCPUs.", "Together these used 46 vCPU-hours."]}}